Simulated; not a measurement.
{"formula": "Y2MgAg2", "space_group": "P4/mbm", "property": "optical response and colour of a metal", "method": {"name": "r²SCAN", "program": "dft", "known_error": "In our tests on 21 metals, its reflectance near 633 nm missed the measured one by 4 percentage points in the median, but by 19 to 28 in copper, TiN and AuAl₂, and in an earlier test by 38 in VN."}, "notes": ["The spectrum is that of independent particles, without local fields or spin–orbit coupling. The free electrons' damping isn't calculated, but taken as 0.1 eV. The transitions between bands are smeared by 0.1 eV, and their lifetimes, which would smooth peaks and dips, are left out.", "A reflectance is a flat surface's at normal incidence, and the colour is that of its mirror reflection in daylight. They and ε are means over polarisations. The film is free-standing and has that mean ε, and the sunlight is AM1.5G. The sphere is far smaller than the wavelength, and a value for a range is a mean over photon energy.", "r²SCAN puts the filled d bands of Ag too high, so any transitions from them begin too low, in a true metal by some tenths of an eV.", "The lowest plasmon is taken as the first energy at which ε₁ rises through zero with an ε₂ under 2, or under 5 if that zero is sharp. The strongest peak of energy loss can lie far higher. Over 8 eV ε₁ often grazes zero, so the plasmon can be many eV wide, and another zero could have counted. Its energy hasn't been tested against measurement."], "structure": {"cell": {"a": 7.971, "c": 3.83}, "sites": [["Y", "4g", 0.1692, 0.6692, 0], ["Mg", "2b", 0, 0, 0.5], ["Ag", "4h", 0.3716, 0.8716, 0.5]], "relaxed_in": "r²SCAN", "starting_structure": "a calculated one from the Alexandria database"}, "values": {"unscreened_plasma_energy_of_free_electrons_eV": 4.01, "least_unscreened_plasma_energy_over_polarisations_eV": 3.9, "polarisation_of_plasmon_and_onset": "none, as they are those of the mean ε", "lowest_plasmon_eV": 11.31, "interband_onset_eV": null, "reflectance_percent": {"450 nm": 54, "550 nm": 54, "633 nm": 58, "650 nm": 58}, "permittivity_at_633_nm": {"ε1": -5.8, "ε2": 13}, "interband_ε2": {"0.5 eV": 65, "0.75 eV": 43, "1 eV": 34, "1.25 eV": 24, "1.5 eV": 14, "2 eV": 12, "3 eV": 6.9, "5 eV": 5.4}, "plasmonic_quality_−ε1/ε2_at_633_nm": 0.45, "colour_CIELAB": {"L*": 79, "a*": 2, "b*": 1, "C*": 2}, "sunlight_absorbed_by_an_opaque_piece_percent": 36, "daylight_through_a_10_nm_film_percent": 36, "width_of_hyperbolic_range_eV": 0.0, "absorption_of_a_small_sphere_in_water_um2_per_um3": {"400 to 700 nm": 28, "700 to 1350 nm": 6.0}, "mean_interband_ε2_from_800_to_2500_nm": 33}, "ground_state": {"method": "r²SCAN", "program": "dft", "energy_above_hull_meV_per_atom": 15, "magnetic_order": "none"}, "notes_on_the_results": {"notes": ["The free electrons' plasma energy is 4.01 eV (3.9 across c and 4.2 along c). The mean ε₁ first rises through zero at 4.16 eV, but with an ε₂ of 3.6 that is too damped to count as a plasmon. With such a loss a zero counts only if its width is under a fifth of its energy, and this one's width is 1.43 eV. The lowest zero that is sharp, or has little loss, is the plasmon at 11.31 eV.", "Up to 8 eV, the mean ε₂ of the transitions between bands has a local peak of 6.4 at 5.5 eV. It is already over 1 at 0.3 eV, the lowest energy that is looked at, so no onset is given. A clear window, in which it stays under 1 just above the plasmon, is looked for only where the plasmon lies under 5 eV.", "Between 0.5 and 5 eV, a small sphere of it in water absorbs with its most prominent peak at 3.77 eV, where its cross-section for each volume is 76 μm² per μm³ and ε is −2.6 + 4.2i for the polarisation that absorbs most. The sphere's plasmon needs ε₁ near −3.5 and a small ε₂.", "From 4.70 eV to 5.52 eV, ε₁ is negative for one polarisation and positive for another, and that is the widest of several such stretches. But to count as hyperbolic it has to be larger in size than ε₂ in both, and no such range is 0.05 eV wide. Within that stretch it comes nearest at 5.32 eV, where ε is 1.4 + 5.8i across c and −1.2 + 4.8i along c."]}, "run_times": {"this_property": ["r²SCAN single point with independent-particle optics (10 atoms, 252 k-points, 63-point k-mesh for the optics, 162 bands, k·p interpolation between the k-points): 66 s on 4 vCPUs (AMD EPYC)."]}}